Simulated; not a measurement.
{"formula": "BaAl4S7", "space_group": "Pmn2_1", "property": "effective masses", "method": {"name": "r²SCAN without spin–orbit coupling or phonons, as the bare bands' conductivity masses, averaged over each edge's carriers at 300 K", "program": "The DFT code and BoltzTraP2 26.3.1", "known_error": "In our tests against HSE06 with spin–orbit coupling, r²SCAN's mean masses were 8% off for the electrons of 12 semiconductors and 13% off for the holes of nine, which were mostly too light."}, "notes": ["A carrier's mass is the harmonic mean over directions.", "The distance to the next band is the least at one k-point, among the states within 0.1 eV of the edge.", "Spin–orbit coupling splits a degenerate valence top, and can make the holes' density-of-states mass lighter.", "Coordinates of k are in the reciprocal axes of the conventional cell.", "The remaining notes are on the crystal's structure and ground state.", "The gap in r²SCAN is typically 20 to 30% too narrow, by our tests."], "structure": {"cell": {"a": 14.909, "b": 6.253, "c": 5.925}, "sites": [["Ba", "2a", 0, 0.1561, 0], ["Al", "4b", 0.1194, 0.6708, 0.4007], ["Al", "4b", 0.2479, 0.1848, 0.4175], ["S", "2a", 0, 0.8556, 0.515], ["S", "4b", 0.1168, 0.3282, 0.5056], ["S", "4b", 0.1193, 0.694, 0.0231], ["S", "4b", 0.2511, 0.1672, 0.0284]], "relaxed_in": "r²SCAN", "starting_structure": "a measured one from the Crystallography Open Database"}, "values": {"electron_mass_mₑ": 0.52, "electron_masses_by_direction_mₑ": {"along a": 0.25, "along c": 0.92, "along b": 1.5}, "electron_density_of_states_mass_mₑ": 0.68, "effective_density_of_conduction_states_at_300_K_per_cm3": 1.4e+19, "conduction_bottom_at": "Γ", "distance_to_the_next_conduction_band_eV": 0.39, "hole_mass_mₑ": 2.1, "hole_masses_by_direction_mₑ": {"along c": 1.4, "along b": 1.7, "along a": 9.2}, "hole_density_of_states_mass_mₑ": 3.4, "effective_density_of_valence_states_at_300_K_per_cm3": 1.5e+20, "valence_top_at": "zone-boundary point k = (0.5, 0, 0.5)", "distance_to_the_next_valence_band_eV": 0.0}, "ground_state": {"method": "r²SCAN", "program": "dft", "energy_above_hull_meV_per_atom": 0, "magnetic_order": "none"}, "notes_on_the_results": {"notes": ["Two bands meet at the valence top."]}, "run_times": {"this_property": ["r²SCAN single point with band energies, 6 runs (24 atoms, 18 k-points): from 17 s (bands at 27 k-points) to 2.0 min (bands at 246 k-points) on 16 vCPUs, summing to 7.2 min.", "BoltzTraP2, band interpolation and Boltzmann transport (24 atoms, 7 bands, 655 irreducible k-points): 12 s on 4 vCPUs (AMD EPYC).", "Together these used 1.9 vCPU-hours."]}}